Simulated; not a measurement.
{"formula": "Ca(OH)2", "space_group": "P2_1/c", "property": "lattice thermal conductivity", "of": {"temperature_K": 600}, "method": {"name": "the phonons' Boltzmann equation with three-phonon, four-phonon and isotope scattering, and wave-like tunnelling between branches, on forces from r²SCAN", "program": "The DFT code, phono3py 4.13 and FourPhonon 1.3, with our own scripts for the force constants", "known_error": "In our tests near 300 K, some in PBEsol, crystals that were too anharmonic for this method or had imaginary modes came out at 0.3 to 4 times the measured value."}, "notes": ["The crystal is taken as perfectly ordered, and any mixing of its elements on one kind of site, as in a solid solution, would usually lower the conductivity, and greatly if their masses differ widely.", "An element's sites are numbered in the order in which the structure lists them.", "Wavevectors q are in the reciprocal axes of the conventional cell.", "The remaining notes are on the crystal's structure and ground state.", "A real form can lie above another if it is made at high pressure or temperature. DFT can also misrank two forms, as r²SCAN puts rutile above anatase, and hcp Co above bcc.", "The gap in r²SCAN is typically 20 to 30% too narrow, by our tests."], "caution": "Some of these results are doubtful; see the notes after them.", "structure": {"cell": {"a": 5.416, "b": 6.056, "c": 5.969, "beta": 104.41}, "sites": [["Ca", "4e", 0.1873, 0.0701, 0.3122], ["O", "4e", 0.0928, 0.739, 0.5051], ["O", "4e", 0.4267, 0.1224, 0.7213], ["H", "4e", 0.2747, 0.723, 0.5767], ["H", "4e", 0.3677, 0.5002, 0.2976]], "relaxed_in": "r²SCAN", "starting_structure": "a calculated one from the Materials Project"}, "values": {"conductivity_W_per_m_K": null}, "ground_state": {"method": "r²SCAN", "program": "dft", "energy_above_hull_meV_per_atom": 20, "magnetic_order": "none"}, "notes_on_the_results": {"notes": ["The conductivity isn't settled, since in displacements as large as thermal motion's at 600 K the cubic forces are 30.6% of the harmonic ones, and we trust force constants of the lattice at rest only up to 30%. The fitted force constants give no imaginary phonon.", "The calculation gives its phonons a mean width of 35.8% of their frequencies, counting none as over 100%, which is too wide for the method, whose limit is 8%. That width may be the method's error, since the crystal has stiff bonds, with phonons up to 3738 cm⁻¹, and where such bonds swing, as in a molecular ion, this method can overstate four-phonon scattering. Without four-phonon scattering, whose calculated rates are unsure once they are so high, the mean width would be 4.6%. The solution itself came to 2.73 W/(m K), as a mean over directions. That and the figures below may be far off, and count as no values. In our tests, crystals that were too anharmonic mostly came out at 0.4 to 0.9 times their measured conductivities, but CuI at 4 times. The force constants were fitted to the forces in 70 randomly displaced supercells, with Born charges found by perturbation theory with r²SCAN.", "By direction, the solution came to 2.93 W/(m K) along a, 2.88 along b and 2.33 along c, and its principal values are 2.33, 2.88 and 2.99. The lowest lies 4° from c.", "The heat capacity is 3.41 MJ/(m³ K). In displacements as large as classical thermal motion's, the cubic forces are 31% of the harmonic ones. The strongest bonds set that figure, which says little of a loosely held atom. Over all the modes, most of which carry little heat, the phonons' widths are on average 35.8% of their frequencies, and would be 4.6% without four-phonon scattering. Four-phonon collisions make 34% of the scattering of those that carry the heat.", "Half of the heat is carried by phonons below 72 cm⁻¹, and nine tenths below 192, in a spectrum that reaches 3738 and whose widest gap runs from 1062 to 3467. Half is carried by free paths of over 5.9 nm, in modes that hold 0.57% of the heat capacity. Half is carried by phonons that are faster than 3.7 km/s, and half by those that live longer than 1.4 ps. These medians follow whichever modes still carry the heat, so more scattering can raise them.", "By frequency, in steps of 50 cm⁻¹ from zero, the shares of the heat are 24, 48, 15, 4, 3 and 3%, with 3% above 300. By branch, counted from the lowest at each wavevector, the first 6 carry 29, 30, 24, 3, 2 and 1%, and the other 54 together 12%.", "These are the 8 modes with the largest shares of the heat on this mesh of 343 wavevectors, each with its number of equivalent wavevectors, its frequency, speed and lifetime, and their joint share: branch 3 at q = (1/7, 0, 0), ×2, 62 cm⁻¹, 6.8 km/s, 4.1 ps, 4.6%; branch 2 at q = (0, 0, 1/7), ×2, 31 cm⁻¹, 4.7 km/s, 8.1 ps, 4.0%; branch 1 at q = (1/7, 0, −1/7), ×2, 42 cm⁻¹, 5.3 km/s, 5.4 ps, 3.6%; branch 1 at q = (0, 1/7, 1/7), ×4, 43 cm⁻¹, 4.2 km/s, 4.3 ps, 2.9%; branch 3 at q = (0, 1/7, 0), ×2, 54 cm⁻¹, 6.7 km/s, 2.6 ps, 2.5%; branch 2 at q = (0, 1/7, 1/7), ×4, 46 cm⁻¹, 4.0 km/s, 3.8 ps, 2.2%; branch 3 at q = (1/7, 1/7, 0), ×4, 77 cm⁻¹, 6.0 km/s, 1.6 ps, 2.2%; branch 2 at q = (1/7, 1/7, 0), ×4, 52 cm⁻¹, 4.2 km/s, 2.8 ps, 1.9%. The modes nearest Γ also stand for the longer waves that the mesh misses, so their shares, and those of the lowest frequencies, depend on the mesh. The four-phonon rates are sampled at random, so the lifetime and share of a mode that is scattered mostly that way can be far off.", "It would be 29% higher without four-phonon scattering, the same with one isotope of each element, and the same by relaxation times. Tunnelling between modes gives 63% of it, or 1.7 W/(m K), which is left out of the shares of the heat above. Our own correction for the longest sound waves, which phono3py's mesh samples poorly, gives 7% of the conductivity. In grains of 100 nm, whose walls scatter every phonon, it is 2.63 W/(m K), or 96% as much. That includes 1.7 W/(m K) of tunnelling, which was calculated again with the walls' scattering added to the modes' widths. Of the heat in those grains, tunnelling aside, half is carried below 74 cm⁻¹ and nine tenths below 207, and the lowest three branches carry 81%. With tunnelling, the conductivity within such a grain is 2.79 W/(m K) along a, 2.81 along b and 2.25 along c. Tunnelling isn't calculated again for the mean values without four-phonon scattering and with one isotope of each element, but is held at 1.7 W/(m K).", "By the fitted force constants, the lowest optical mode at Γ is 121 cm⁻¹, with 52% of its kinetic energy on Ca and 45% on O (28% on O2 and 18% on O1); and the lowest mode of the waves that double the cell, at q = (1/2, 0, 0), is 78 cm⁻¹, moving the atoms mostly along c, with 65% of its kinetic energy on Ca and 33% on O (30% on O1). A mode can be low because its atoms are heavy, so these shares needn't show which atom is held most loosely.", "At 600 K its phonons are strongly damped. Heat then also shifts their frequencies, which is left out, and can change the value by a third or more. The widths and the four-phonon share may be too high, and the conductivity too low, since the crystal has stiff bonds, with phonons up to 3738 cm⁻¹, and where such bonds swing, as in a molecular ion, this method can overstate four-phonon scattering. Hydrogen's zero-point motion is large, and its effect on the force constants is left out. In our test, r²SCAN gave LiH 1.5 times its measured conductivity, and NaH 3 times a pressed pellet's.", "A separate calculation of its harmonic spectrum, by frozen waves, found no imaginary mode at its own wavevectors.", "The remaining notes are on the crystal's structure and ground state.", "The crystal lies 20 meV per atom above another structure of this formula, a measured one (COD 1001769) in space group P-3m1."]}, "run_times": {"this_property": ["Drawing of randomly displaced supercells: 2 s on 4 vCPUs (AMD EPYC).", "r²SCAN single point, 58 runs: from 4 s (60 atoms, 2×2×2 k-mesh) to 12 s (100 atoms, 2×2×2 k-mesh) on 16 vCPUs, summing to 7.6 min.", "r²SCAN single point, 16 runs: from 9 s (60 atoms, 4 k-points) to 16 s (80 atoms, 4 k-points) on 4 vCPUs (AMD EPYC), summing to 3.1 min.", "r²SCAN DFPT permittivity and Born charges with their ground state (20 atoms, 48 k-points, further k-points of its own for the field's response): 14 s on 16 vCPUs (AMD EPYC).", "phono3py and FourPhonon, phonon Boltzmann transport with three-phonon scattering and randomly sampled four-phonon processes, after a fit of force constants to given forces (20 atoms, 343 three-phonon q-points): 6.5 min on 16 vCPUs (AMD EPYC).", "Together these used 4.0 vCPU-hours."]}}